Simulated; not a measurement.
{"material": "Mn₂B on 3C-SiC(001)", "family": "contacts to silicon carbide", "design": {"semiconductor": "3C-SiC", "face": "(001)", "contact": "Mn2B"}, "method": "Our DFT code. The contact is strained by up to 7% to fit the semiconductor's face, in up to eight orientations. For each, the learned potential PET-MAD searches where the two crystals end and how their outer atoms lie. Cells are ranked by its interface energy plus its energy for straining 1 nm of the contact. The lowest four, of those within 0.4 J/m² of the lowest, are relaxed in r²SCAN with PAW at 480 eV. Each alternates semiconductor and contact, with no vacuum and two interfaces, which are searched separately. Unless the face is polar, its barrier is the mean of the two. The electrostatic potential in the semiconductor's middle places the bulk's HSE06 band edges against r²SCAN's Fermi level, and the result is the mean over the cells. A cell's k-mesh is shifted to leave out the zone's centre and its other high-symmetry points, so that r²SCAN's narrow gap holds the Fermi level back less. VASP supplied the edges' small steps from the k-mesh to the true extrema, and the valence edge's rise by spin–orbit coupling.", "check_against_measurements": {"summary": "This method failed its comparison with measurements on such contacts. Against 8 published barriers of cleanly laid or reacted contacts on bare 6H-SiC, it was 0.39 eV off (root mean square), and 0.18 eV too high on average. Seven more, on oxygen-covered 3C-SiC, were 0.71 eV too low. Over all 15, the difference between two contacts was 0.51 eV off, which is worse than the 0.41 eV of predicting none, and had the right sign in only 12 of 23 pairs that differ by 0.2 eV or more. Most compounds, and interface energies, are unchecked. The calculated gaps are 0.11 to 0.14 eV under the measured ones in Hara's thesis (Kyoto University). So these values are this method's, and aren't known to be a real contact's.", "properties": {}}, "no_result": "1 of its 1 cells gave no result, as their electrons didn't reach self-consistency, their distances or energies were impossible, or their runs were lost.", "run_times": ["structure search with the learned potential PET-MAD, 3 runs (175 to 261 atoms): 1,496 to 1,800 s each on 16 vCPUs (AMD EPYC)."]}